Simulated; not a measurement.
{"formula": "TaCl5", "space_group": "C2/m", "property": "an error bar on a formation energy", "method": {"name": "BEEF-vdW's ensemble, starting from the crystal as relaxed in r²SCAN+rVV10", "program": "VASP 6.6.1", "settings": {"compare": "elements"}, "run_in": "BEEF-vdW", "as_run": ["Energies in BEEF-vdW, by VASP. Each spread is one standard deviation over its ensemble of functionals, with the structures and densities held.", "The crystal was relaxed again in BEEF-vdW, without spin, as its ground state had no moments, and its volume grew by 16.3%."], "by_quantity": ["formation energy: BEEF-vdW, with its ensemble's spread"], "in_general": "The crystal, its elements and competing phases are relaxed in BEEF-vdW, which has an ensemble of variants (Wellendorff et al., 2012). All variants are GGAs with the same dispersion, so their spread misses shared errors. Of our 124 nonmagnetic compounds, 65% had a measured enthalpy within one spread. BEEF-vdW's formation enthalpies averaged 0.18 eV per atom too shallow for insulators, 0.12 for carbides, nitrides and borides, and about right for intermetallics. VASP gives the energies, their parts, forces and stresses, and ASE makes the ensemble's members from the parts. Our own scripts step the structures to their minima, take differences between phases, and work out the members' spread and shares."}, "notes": ["Energies in BEEF-vdW, by VASP. Each spread is one standard deviation over its ensemble of functionals, with the structures and densities held.", "It wasn't set against any competing phase."], "caution": "Some of these results are doubtful; see the notes after them.", "values": {"formation_energy_in_BEEF-vdW_in_eV_per_atom": "-1.5 (relaxed again to a c axis 6% longer than its ground state's)", "spread_of_the_formation_energy_over_BEEF-vdW's_ensemble_in_eV_per_atom": "0.186 (relaxed again to a c axis 6% longer than its ground state's)"}, "structure": {"cell": {"a": 18.263, "b": 17.723, "c": 5.802, "beta": 90.51}, "sites": [["Ta", "4g", 0, 0.1108, 0], ["Ta", "8j", 0.1668, 0.3891, 0.4843], ["Cl", "4i", 0.0521, 0, 0.228], ["Cl", "4i", 0.2812, 0, 0.7406], ["Cl", "4i", 0.3854, 0, 0.2913], ["Cl", "8j", 0.0559, 0.1922, 0.2443], ["Cl", "8j", 0.0647, 0.4019, 0.2489], ["Cl", "8j", 0.1021, 0.0979, 0.7707], ["Cl", "8j", 0.1109, 0.308, 0.7269], ["Cl", "8j", 0.2226, 0.3079, 0.2422], ["Cl", "8j", 0.2311, 0.0979, 0.2809]], "relaxed_in": "r²SCAN+rVV10", "starting_structure": "a measured one from the Crystallography Open Database"}, "notes_on_the_results": {"notes": ["The crystal was relaxed again in BEEF-vdW, without spin, as its ground state had no moments, and its volume grew by 16.3%.", "Formation energy: −1.500 eV per atom, with a spread of 0.186, from bcc Ta (space group Im-3m) and Cl₂ molecules.", "In BEEF-vdW the crystal relaxed again to a c axis 6% longer than its ground state's. So a difference from a value for the ground state's structure may be partly the structure's."], "on_the_method": {"uncertainty_of_the_calculation": {"formation energy": "0.19 eV per atom"}}}, "run_times": {"this_calculation": ["VASP, BEEF-vdW single point (36 atoms, 6 k-points, light settings): 2.1 min on 32 vCPUs (AMD EPYC).", "The learned potential PET-OMat, finite-difference Hessian to precondition DFT's relaxation, 3 runs (36 atoms): 14 to 21 s each on 4 vCPUs (AMD EPYC), summing to 54 s.", "VASP, BEEF-vdW relaxation, 3 runs (36 atoms): from 7.3 min (4 k-points, 3 steps) to 33 min (6 k-points, 8 steps) on 32 vCPUs (AMD EPYC), summing to 63 min.", "VASP, BEEF-vdW single point with its error ensemble (36 atoms, 24 k-points): 7.6 min on 32 vCPUs (AMD EPYC).", "VASP, BEEF-vdW single point with its error ensemble, 2 runs: 25 s (1 atom, 19×19×19 k-mesh) and 2.6 min (2 atoms, 1 k-point) on 16 vCPUs.", "Together these used 40 vCPU-hours."]}}